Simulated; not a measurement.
{"formula": "C13H9BrN4", "space_group": "Cc", "property": "spin–orbit splittings at the band edges", "method": {"name": "r²SCAN with spin–orbit coupling", "program": "dft", "known_error": "In our tests on 11 semiconductors with no atom heavier than tellurium, r²SCAN's split-off energies were typically 5% under the measured ones (in Carrier and Wei, arXiv:cond-mat/0403409), while its gaps are usually too narrow, and its spin splittings have had only one test against measurement (Sakano et al., arXiv:1205.3005)."}, "notes": ["The bands, and so the gap, were made self-consistent with spin–orbit coupling, with no atom moved.", "Coordinates of k are in the reciprocal axes of the conventional cell.", "The remaining notes are on the crystal's structure and ground state.", "In a crystal of molecules, the gap in r²SCAN+rVV10 was typically 35 to 45% narrower than by G₀W₀ in our tests."], "structure": {"cell": {"a": 10.846, "b": 10.996, "c": 9.693, "beta": 93.03}, "sites": [["C", "4a", 0, 0.0684, 0], ["C", "4a", 0.0168, 0.2754, 0.0799], ["C", "4a", 0.0314, 0.1515, 0.1047], ["C", "4a", 0.1906, 0.2966, 0.6129], ["C", "4a", 0.2096, 0.3901, 0.7078], ["C", "4a", 0.2168, 0.1764, 0.6464], ["C", "4a", 0.2535, 0.3619, 0.8411], ["C", "4a", 0.2604, 0.1483, 0.7794], ["C", "4a", 0.2776, 0.2412, 0.8756], ["C", "4a", 0.3928, 0.2225, 0.2129], ["C", "4a", 0.441, 0.2664, 0.3465], ["C", "4a", 0.4557, 0.3909, 0.3713], ["C", "4a", 0.4716, 0.1833, 0.4518], ["H", "4a", 0.0084, 0.0285, 0.5193], ["H", "4a", 0.0386, 0.3412, 0.1608], ["H", "4a", 0.0667, 0.1199, 0.2052], ["H", "4a", 0.1902, 0.4836, 0.6793], ["H", "4a", 0.2061, 0.105, 0.5699], ["H", "4a", 0.2675, 0.4327, 0.9177], ["H", "4a", 0.2835, 0.0554, 0.8063], ["H", "4a", 0.4314, 0.4549, 0.2894], ["H", "4a", 0.4591, 0.0868, 0.4334], ["N", "4a", 0.3213, 0.2114, 0.0114], ["N", "4a", 0.3359, 0.0971, 0.0537], ["N", "4a", 0.3551, 0.293, 0.1069], ["N", "4a", 0.3813, 0.1027, 0.1807], ["Br", "4a", 0.1253, 0.3323, 0.4317]], "relaxed_in": "r²SCAN+rVV10", "starting_structure": "a measured one from the Crystallography Open Database"}, "values": {"r²SCAN_gap_without_the_coupling_eV": 3.03, "r²SCAN_gap_with_the_coupling_eV": 3.03, "valence_top_at": "zone-boundary point k = (0, 1, 0)", "conduction_bottom_at": "near k = (0.29, 0, −0.25)", "valence_spin_splitting_meV": 0, "valence_spin_splitting_coefficient_α_eV_Å": "under 0.05", "conduction_spin_splitting_meV": 2}, "ground_state": {"method": "r²SCAN+rVV10", "program": "dft", "energy_above_hull_meV_per_atom": 318, "magnetic_order": "none"}, "notes_on_the_results": {"notes": ["Without the coupling, neither edge is a threefold level that lies clear of the other bands, so no split-off energy is given.", "Spins at the valence edge: the band's two branches lie within 1 meV of each other. Near the zone-boundary point k = (0, 1, 0) they have no splitting that is linear in k, or one with a coefficient under 0.05 eV Å. The fit gives about 0.005, which is too small to be resolved here.", "Spins at the conduction edge: the band's two branches lie 1.8 meV apart. The edge is a valley away from the k-points at which time reversal makes them meet, so it has no linear coefficient.", "The remaining notes are on the crystal's structure and ground state.", "Its volume ends 7% smaller than in the measured structure from which it began. The calculation leaves out thermal and zero-point expansion."]}, "run_times": {"this_property": ["r²SCAN single point, 2 runs (54 atoms): 14 s (18 k-points) and 21 s (75 k-points) on 16 vCPUs (Intel Xeon).", "r²SCAN single point with band energies, 2 runs (54 atoms, 18 k-points): 22 s (bands at 30 k-points) and 34 s (bands at 53 k-points) on 16 vCPUs (Intel Xeon).", "r²SCAN+SOC single point with band energies (54 atoms, 18 k-points, with a search for the band edges over many further k-points): 62 s on 16 vCPUs (AMD EPYC).", "Together these used 41 vCPU-minutes."]}}